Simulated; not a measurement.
{"property": "core-level binding energies and their shifts (XPS)", "surface": "bare Rh(111)", "species": "SiCl2 (silicon dichloride), adsorbed whole. Its Si is bonded to 3 Rh of the surface; 1 of its Cl is bonded to 1 Rh of the surface.", "structure_from": "r²SCAN+rVV10 in our DFT code relaxed it, after a search with a learned potential. It's the lowest structure found in which the adsorbate stays whole, but the search also met a lower product of a reaction. In that functional it lies at -3.97 eV from the clean slab and the free adsorbate.", "series": ["Core levels after adsorption of SiCl2 on the close-packed faces of bare metals, changing the metal"], "slab": "The slab was cut from the bulk crystal, with 4 atomic layers. The lowest 2 are held at the bulk's places. Here its cell has 64 Rh, Si and 2 Cl in all, on 0.99 nm², which makes 1.01 of the added species per nm².", "definition": "A binding energy is the energy that takes one electron out of that atom's core shell, with the other electrons relaxed and the nuclei held, as in the main line of an X-ray photoelectron spectrum (XPS). It counts from the Fermi level. For a shift from a gas, the clean face's work function is added. A shift is this line less the other, so that a positive one is a higher binding energy. Its initial-state part is the change in the depth of the shell's Kohn–Sham level without a hole, and its final-state part is the rest, which is negative where the hole is better screened. Satellites, multiplets and vibrations are left out.", "method": "Plane-wave PAW DFT in VASP 6.6.1, in r²SCAN, RPBE and PBEsol, all on that one structure, with a cutoff of 450 eV, real-space projectors, Gaussian smearing of 0.15 eV, a Γ-centred 3×3 mesh, and the Coulomb kernel cut off across the vacuum. The PAW files are Rh, Si_GW and Cl_GW. Each energy is the difference of two self-consistent total energies, with and without the hole (ΔSCF). The hole is spherical and has no spin, and the rest of the core is frozen. The runs have no spin. The electron goes to the Fermi level. Our own classical correction, for a charge and its mirror image with the calculated dipole, takes out the repulsion of the hole's periodic images. Charges are Bader's, from critic2, and count the hole's own. They're only a rough guide to a shift, since a hole makes its atom's basin swell, and the border between two atoms of one element moves easily. So a species' gain of Bader electrons overstates what the hole draws from the slab, most of all where its atom is bonded to the surface. A bond here is a distance within about 0.4 Å of the sum of two covalent radii.", "scale": "The calculation gives only differences, so each functional is made to match one measured line of each element, which no shift depends on: Si 2p3/2 at 107.1 eV in SiH4 gas (our estimate from the 107.3 eV that Ozaki et al., 2016 give for Si 2p, which we take for the doublet's centre); Cl 2p3/2 at 207.39 eV in HCl gas (as given by Beach, 1985); Rh 3d5/2 at 307.2 eV from the Fermi level in rhodium (as given by the X-Ray Data Booklet).", "known_errors": "Our lab check was on faces of metals, clean and with atoms or small molecules. r²SCAN missed 19 measured shifts of the substrate's own top atoms by 0.07 eV on average, or 20% of their mean size (RPBE by 0.06 eV and PBEsol by 0.06 eV), and by 0.1 at most, and had the right sign in 15 of the 15 of 0.2 eV or more. It missed 34 binding energies by 0.20 eV on average, or 0.05% (RPBE by 0.26 eV and PBEsol by 0.27 eV), and by 0.7 at most. In a change of those from one species or surface to another it missed by 0.29 eV, or 23% of the changes' mean size. That met our own marks. It had no case like this one, with such a species on this sort of substrate, so these values' errors may be larger. On the molecules by which we chose the PAW files, r²SCAN's shifts differed on average from those of all-electron PySCF, whose whole core relaxes, by 0.18 eV for Si (7%; 6 molecules; 0.11 eV in the final-state part alone) and 0.09 eV for Cl (3%; 7 molecules; 0.03 eV in the final-state part alone). No all-electron calculation has tested the frozen core of Rh. In tests on Al, Cu or Ru, a line moved by 0.02 eV on average and 0.07 at most with the holes twice as far apart, at the same coverage (6 holes, in PBEsol); by 0.01 eV on average and 0.02 at most with a finer k-mesh (6 holes, in PBEsol); by 0.04 eV on average and 0.14 at most with a cutoff of 600 eV and exact projectors (6 holes, in r²SCAN). At the top of a tall species the holes' distance moved one by 0.11 eV. No thicker slab of a metal was tested. No shift of a surface species from a free molecule was checked against measurements, and such a one also has the error of the face's vacuum level. The lines are for this coverage, and include the field of the species in the other cells. In three PBEsol tests outside metals, a quarter of the coverage moved a line by 0.14 to 0.37 eV, or 14 to 27% of the species' change to the vacuum level. A line also depends on its structure: bonds 0.02 Å shorter moved one molecule's Hf 4f by 0.22 eV.", "substrate": {"about": "Its own lines are of a hole in a supercell of 64 atoms of the bulk crystal, at the slab's calculated lattice. The scales' crystals have lattices of their own, so even a pure metal's line can differ a little from the one that sets its scale.", "binding_energy_eV": {"Rh 3d5/2": {"r²SCAN": 307.22, "RPBE": 307.22, "PBEsol": 307.22}}, "clean_face's_work_function_eV": {"r²SCAN": 5.14, "RPBE": 4.97, "PBEsol": 5.29}, "work_function_with_the_species_in_r²SCAN_eV": 5.26}, "lines": [{"line": "Si 2p3/2", "atom": "Si1", "which_is": "Si in SiCl2, bonded to 2 Cl, and to 3 Rh of the surface", "atoms_like_it_with_itself": 1, "bond_lengths_ang": {"Cl": [2.05, 2.18], "surface Rh": [2.26, 2.27, 2.78]}, "height_over_the_clean_face's_outermost_heavy_atom_ang": 1.8, "binding_energy_eV": {"r²SCAN": 100.29, "RPBE": 100.29, "PBEsol": 100.36}, "shifts": [{"from": "free SiCl2's Si bonded to 2 Cl", "eV": {"r²SCAN": -3.8, "RPBE": -3.81, "PBEsol": -3.58}, "initial-state_part_in_r²SCAN_eV": -0.11, "final-state_part_in_r²SCAN_eV": -3.69}], "in_r²SCAN": {"bader_charge_without_and_with_the_hole_e": [1.95, 0.94], "species'_gain_of_bader_electrons_with_the_hole": 1.59, "correction_for_the_hole's_images_already_included_eV": 0.0}}, {"line": "Cl 2p3/2", "atom": "Cl2", "which_is": "Cl in SiCl2, bonded to Si, and to Rh of the surface", "atoms_like_it_with_itself": 1, "bond_lengths_ang": {"Si": [2.18], "surface Rh": [2.5]}, "height_over_the_clean_face's_outermost_heavy_atom_ang": 2.6, "binding_energy_eV": {"r²SCAN": 198.75, "RPBE": 198.76, "PBEsol": 198.75}, "shifts": [{"from": "free SiCl2's Cl bonded to Si", "eV": {"r²SCAN": -2.25, "RPBE": -2.33, "PBEsol": -2.11}, "initial-state_part_in_r²SCAN_eV": 0.63, "final-state_part_in_r²SCAN_eV": -2.88}], "in_r²SCAN": {"bader_charge_without_and_with_the_hole_e": [-0.65, -0.08], "species'_gain_of_bader_electrons_with_the_hole": 0.73, "correction_for_the_hole's_images_already_included_eV": -0.02}}, {"line": "Cl 2p3/2", "atom": "Cl3", "which_is": "Cl in SiCl2, bonded to Si", "atoms_like_it_with_itself": 1, "bond_lengths_ang": {"Si": [2.05]}, "height_over_the_clean_face's_outermost_heavy_atom_ang": 3.6, "binding_energy_eV": {"r²SCAN": 198.84, "RPBE": 198.85, "PBEsol": 198.8}, "shifts": [{"from": "free SiCl2's Cl bonded to Si", "eV": {"r²SCAN": -2.16, "RPBE": -2.24, "PBEsol": -2.06}, "initial-state_part_in_r²SCAN_eV": 0.09, "final-state_part_in_r²SCAN_eV": -2.25}], "in_r²SCAN": {"bader_charge_without_and_with_the_hole_e": [-0.73, -0.06], "species'_gain_of_bader_electrons_with_the_hole": 0.81, "correction_for_the_hole's_images_already_included_eV": -0.08}}, {"line": "Rh 3d5/2", "atom": "Rh4", "which_is": "surface Rh bonded to 9 Rh, and to Cl and Si of the species", "atoms_like_it_with_itself": 1, "bond_lengths_ang": {"Rh": "2.66 to 2.76", "species Cl": [2.5], "species Si": [2.78]}, "height_over_the_clean_face's_outermost_heavy_atom_ang": 0.1, "binding_energy_eV": {"r²SCAN": 306.93, "RPBE": 306.92, "PBEsol": 306.93}, "shifts": [{"from": "the substrate's own line", "eV": {"r²SCAN": -0.28, "RPBE": -0.3, "PBEsol": -0.29}, "initial-state_part_in_r²SCAN_eV": -0.36, "final-state_part_in_r²SCAN_eV": 0.08}], "in_r²SCAN": {"bader_charge_without_and_with_the_hole_e": [0.06, -0.06], "correction_for_the_hole's_images_already_included_eV": 0.0}}, {"line": "Rh 3d5/2", "atom": "Rh5", "which_is": "surface Rh bonded to 9 Rh, and to Si of the species", "atoms_like_it_with_itself": 2, "bond_lengths_ang": {"Rh": "2.62 to 2.81", "species Si": [2.26]}, "height_over_the_clean_face's_outermost_heavy_atom_ang": 0.1, "binding_energy_eV": {"r²SCAN": 307.01, "RPBE": 306.98, "PBEsol": 306.95}, "shifts": [{"from": "the substrate's own line", "eV": {"r²SCAN": -0.21, "RPBE": -0.24, "PBEsol": -0.27}, "initial-state_part_in_r²SCAN_eV": -0.45, "final-state_part_in_r²SCAN_eV": 0.24}], "in_r²SCAN": {"bader_charge_without_and_with_the_hole_e": [-0.41, -0.45], "correction_for_the_hole's_images_already_included_eV": 0.0}}], "agreement_of_the_functionals": {"shifts_whose_sign_they_agree_on": 5, "shifts_whose_sign_they_disagree_on": 0, "their_mean_span": "0.14 eV, or 8% of the shifts' mean size"}, "clean_face's_top_atoms'_binding_energies_in_r²SCAN_eV": ["Rh bonded to 9 Rh, 0.0 Å deep: 306.79", "Rh bonded to 12 Rh, 2.2 Å deep: 307.41"], "structure": {"about": "In Å, with z along the outward normal. The atoms with lines are numbered, and the rest of the species and the slab's nearest atoms follow.", "cell_ang": [[10.714, 0.0, 0.0], [-5.357, 9.279, 0.0], [0.0, 0.0, 21.0]], "atoms": ["Si1 0.00 0.00 0.00", "Cl2 -0.01 2.04 0.76", "Cl3 -0.02 -1.09 1.74", "Rh4 0.00 2.18 -1.73", "Rh5 -1.40 -0.19 -1.77", "Rh 1.41 -0.20 -1.76", "Rh -4.02 -0.18 -1.83", "Rh -2.69 -2.50 -1.82", "Rh -1.34 4.47 -1.84", "Rh 1.35 4.47 -1.84", "Rh -2.67 0.60 -3.99", "Rh -2.71 2.15 -1.83", "Rh -1.33 -1.72 -3.98", "Rh -1.32 2.90 -3.97", "Rh 1.34 2.90 -3.96", "Rh 0.00 -2.51 -1.81", "Rh 2.70 2.15 -1.83", "Rh 0.00 0.59 -3.96"]}, "run_times": ["the ground state of a slab in VASP, in PBEsol and then RPBE and then r²SCAN (67 atoms): 1,868 s on 16 vCPUs (Intel Xeon).", "a core hole of a slab in VASP, in PBEsol and then RPBE and then r²SCAN, 5 runs (67 atoms): 1,521 to 2,239 s each on 16 vCPUs (AMD EPYC, Intel Xeon)."]}